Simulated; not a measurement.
{"molecule": "IrCl3(NH2)", "what": "How amidotrichloroiridium ionises, takes up an electron and breaks into ions, in the gas", "formula": "H2Cl3IrN", "ligands": {"NH2": "amido"}, "about": "Each species is calculated as one molecule in vacuum, in its lowest form found. Molecules are chosen to fill series, and some have never been made.", "series": ["The ions of MCl3(NH2), in the gas", "The ions of IrCl3X, in the gas", "The ions of IrClₙ(NH2), in the gas", "Ions by the loss of Cl from MCl3(NH2), in the gas", "Ions by the loss of Cl from IrCl3X, in the gas", "Ions by the loss of Cl from IrClₙ(NH2), in the gas", "Ions by the loss of NH2 from MCl3(NH2), in the gas", "Ions by the loss of X from IrCl3X, in the gas", "Ions by the loss of NH2 from IrClₙ(NH2), in the gas"], "method": {"program": "PySCF 2.15.1, with density fitting. Our own code converges most of its orbitals, by direct minimisation, moves the atoms, and does some of its sums in a faster order.", "structures": "Relaxed in ωB97X-D3(BJ) and def2-TZVP (def2-SVP on C and H past 12 atoms), with core potentials beyond Kr, and with diffuse s and p functions for an anion. Differences of its forces gave the harmonic vibrations. Hirshfeld's charges and spins rest on spherical, spin-restricted Hartree–Fock atoms in their ground configurations, with fractional fillings.", "search": "A neutral's shapes, conformers and spins were searched with the learned potential OrbMol-v2, and then with DFT. Each ion was relaxed in its likely spins, first in def2-SVP, from the neutral's structure, from forms that the potential proposed and, with up to 8 atoms, from stretched and bent ones. It's the lowest form that any start reached, even if its bonds changed. Other isomers weren't searched for, and may lie lower.", "energies": "Differences of single points on those structures, with all electrons and scalar relativity (X2C), in x2c-TZVPPall with diffuse s, p and d functions (on H, x2c-TZVPall with a diffuse s). Each electronic state is the lowest found in ωB97X-D3(BJ), and the other methods start from it. Open shells are unrestricted, and so is a singlet where that was found to lower it. The main method is ωB97M-V, whose VV10 term is added after convergence, and B2GP-PLYP is a double hybrid. Each species has the spin that is lowest in ωB97M-V, unless all three other functionals put another lower. PBE0, and r²SCAN more so, tend to spread a hole or an extra electron too widely, which makes such ions too stable. An anion counts only if it holds its electron, in ωB97M-V and at its own structure, since the energy of one that doesn't depends on the basis.", "CCSD(T)": "On BHandHLYP's determinant of the same state, in x2c-QZVPPall with diffuse s to f functions (on H, x2c-TZVPPall with diffuse s and p). The empty orbitals are cut to the natural ones with fillings over about 10⁻⁴, and MP2 adds the rest. The valence is correlated, with the outer core of groups 1 to 12 and the filled d shell of groups 13 and 14. It isn't extrapolated to a complete basis.", "shared_terms": "Every method's value includes the same spin–orbit shift, from two-component X2C with Boettger's screening, in a split-valence basis, with 30% exact and 70% non-collinear Slater exchange, whose spin part is scaled where a transition metal's spin would otherwise change. In tests that scaling itself lowered a state by up to 0.14 eV (2% of an ionisation energy), and which states had it isn't recorded. The shift can also miss much of a degenerate level's lowering, which matters most in small radicals of heavy metals. Adiabatic values and thresholds are for 0 K, with the same unscaled zero-point energies. Vertical ones have none. An affinity is positive where the anion lies below the neutral.", "neutrals_whose_search_was_refined_in_PBE0-D3(BJ)_in_dft": ["IrCl2(NH2)", "IrCl3", "NH2"]}, "checks_against_measurements": ["On 24 measured vertical ionisation energies of transition metals' compounds (d⁰ and d¹⁰ halides and oxides, metallocenes and two carbonyls), ωB97M-V is off by a mean of 0.22 eV (2.3%), which passes the limit of 5% that was set beforehand, as do its trends. It had no case like this one, so this counts as unchecked.", "On 23 measured adiabatic ionisation energies of transition metals' compounds (small oxides, carbonyls, Cp compounds and three monofluorides), ωB97M-V is off by a mean of 0.22 eV (2.9%), which passes the limit of 5% that was set beforehand, as do its trends. It had no case like this one, so this counts as unchecked.", "On 36 measured adiabatic electron affinities of transition metals' compounds (mostly oxides and carbonyls, with only two halides), ωB97M-V is off by a mean of 0.20 eV (9.8%), which passes the limit of 12% that was set beforehand, as do its trends. It had no case like this one, so this counts as unchecked.", "On 14 measured vertical detachment energies (two thirds of them of metal halides' closed-shell anions), ωB97M-V is off by a mean of 0.13 eV (2.7%), but that is too few to judge. It gave no value for 1 more. Its mean signed error is -2.0%, and its largest is 0.22 eV. Its differences between related molecules are 17% off, and 5 of the 5 that are clearly not zero have the right sign. The other methods' mean errors are PBE0-D3(BJ) 11.1% on 14, r²SCAN-D4 15.0% on 14, B2GP-PLYP-D3(BJ) 5.4% on 14, CCSD(T) 1.2% on 14.", "On 16 measured thresholds of dissociative ionisation (of halomethanes, three hydrides and three carbonyls), ωB97M-V is off by a mean of 0.25 eV (2.1%), which passes the limit of 3% that was set beforehand, as do its trends. It had no case like this one, so this counts as unchecked.", "Vertical affinities and the other thresholds have no check of their own."], "check_of_the_search": "120 of these molecules, of up to 25 atoms, were drawn at random and calculated again from other starts, with twice the search. Of 63 main-group ones, 59 kept their ionisation energies and adiabatic affinity within 0.05 eV (about 0.5% of an ionisation energy), and in 1 a value changed by over 0.2 eV or only one search found the ion. Of 57 with a transition metal, 54 kept their ionisation energies and adiabatic affinity within 0.05 eV (about 0.5% of an ionisation energy), and in none a value changed by over 0.2 eV or only one search found the ion.", "check_in_a_second_code": "Psi4 1.11 repeated ωB97M-V's single points for 56 small molecules drawn at random, from its own first guess and with no search for the electronic state. Of 99 adiabatic ionisation energies and affinities, 88 agree within 0.02 eV (about 0.2% of an ionisation energy, or 1% of an affinity), and 9 differ by over 0.1 eV. In 8 of those Psi4's total energies are the higher, as they would be if it stopped in a higher state. The median difference is 0.3 meV. ", "doubts": ["Some of these results are doubtful; see the notes after them."], "ionisation": {"vertical_ionisation_energy": {"eV": {"ωB97M-V": 9.86, "PBE0-D3(BJ)": 9.5, "r²SCAN-D4": 9.2, "B2GP-PLYP-D3(BJ)": 9.64, "CCSD(T)": 9.72}, "agreement": "They agree on its sign, and span 0.66 eV (7% of ωB97M-V's).", "of_which_eV": {"spin–orbit": 0.0}}, "adiabatic_ionisation_energy": {"eV": {"ωB97M-V": 9.06, "PBE0-D3(BJ)": 8.91, "r²SCAN-D4": 8.84, "B2GP-PLYP-D3(BJ)": 8.58, "CCSD(T)": 8.97}, "agreement": "They agree on its sign, and span 0.48 eV (5% of ωB97M-V's).", "of_which_eV": {"zero-point": 0.01, "spin–orbit": 0.11}}, "the_ion's_relaxation_from_the_neutral's_structure_in_ωB97M-V_eV": -0.91, "the_orbital_that_is_emptied_in_ωB97M-V": {"percent_on": {"Ir 5d": 51, "Cl 3p": 46}, "rms_radius_Å": 1.9, "without_that_electron_it_is_a": "triplet"}}, "attachment": {"vertical_electron_affinity": {"eV": {"ωB97M-V": 3.51, "PBE0-D3(BJ)": 3.25, "r²SCAN-D4": 3.0, "B2GP-PLYP-D3(BJ)": 3.52, "CCSD(T)": 3.45}, "agreement": "They agree on its sign, and span 0.52 eV (15% of ωB97M-V's).", "of_which_eV": {"spin–orbit": -0.04}}, "adiabatic_electron_affinity": {"eV": {"ωB97M-V": 3.97, "PBE0-D3(BJ)": 3.69, "r²SCAN-D4": 3.52, "B2GP-PLYP-D3(BJ)": 3.87, "CCSD(T)": 3.81}, "agreement": "They agree on its sign, and span 0.45 eV (11% of ωB97M-V's).", "of_which_eV": {"zero-point": 0.04, "spin–orbit": -0.02}}, "anion's_vertical_detachment_energy": {"eV": {"ωB97M-V": 4.19, "PBE0-D3(BJ)": 3.84, "r²SCAN-D4": 3.58, "B2GP-PLYP-D3(BJ)": 4.02, "CCSD(T)": 4.08}, "agreement": "They agree on its sign, and span 0.61 eV (15% of ωB97M-V's).", "of_which_eV": {"spin–orbit": -0.11}}, "the_ion's_relaxation_from_the_neutral's_structure_in_ωB97M-V_eV": -0.39, "the_extra_electron's_orbital_in_the_relaxed_anion_in_ωB97M-V": {"percent_on": {"Ir 5d": 66, "Cl 3p": 31}, "rms_radius_Å": 1.8, "without_that_electron_it_is_a": "quartet"}}, "breaking": {"a_threshold_is": "The least energy that an electron has to bring, for two parts at rest in their lowest forms. An ion can appear later than that, since no barrier or rate of breaking is calculated, and attachment happens only at the molecule's resonances, which aren't calculated either. A negative threshold means that the step gives out energy. To break a bond into neutrals or an ion pair, an electron usually has to excite the molecule first, which can take several eV more than the energy given. Only the breaks that are listed were calculated, and another, such as one within a ligand or the loss of H2 or HX, may need less.", "breaks": [{"parts": [{"species": "IrCl2(NH2)", "name": "amidodichloroiridium", "spins": {"IrCl2(NH2)": "singlet", "IrCl2(NH2)⁺": "doublet", "IrCl2(NH2)⁻": "doublet"}, "in_ωB97M-V_eV": {"adiabatic ionisation energy": 8.67, "adiabatic electron affinity": 2.48}}, {"species": "Cl", "name": "chlorine atom", "spins": {"Cl": "doublet", "Cl⁺": "triplet", "Cl⁻": "singlet"}, "in_ωB97M-V_eV": {"adiabatic ionisation energy": 12.99, "adiabatic electron affinity": 3.59}}], "thresholds": [{"bond dissociation energy at 0 K": "IrCl3(NH2) → IrCl2(NH2) + Cl", "eV": {"ωB97M-V": 2.34, "PBE0-D3(BJ)": 2.46, "r²SCAN-D4": 2.72, "B2GP-PLYP-D3(BJ)": 2.15, "CCSD(T)": 2.32}, "agreement": "They agree on its sign, and span 0.57 eV (24% of ωB97M-V's).", "of_which_eV": {"zero-point": -0.05, "spin–orbit": 0.1}}, {"dissociative ionisation": "e⁻ + IrCl3(NH2) → IrCl2(NH2)⁺ + Cl + 2 e⁻", "eV": {"ωB97M-V": 11.01, "PBE0-D3(BJ)": 10.93, "r²SCAN-D4": 10.96, "B2GP-PLYP-D3(BJ)": 10.71, "CCSD(T)": 10.94}, "agreement": "They agree on its sign, and span 0.30 eV (3% of ωB97M-V's).", "of_which_eV": {"zero-point": -0.04, "spin–orbit": 0.06}, "dissociation_energy_of_IrCl3(NH2)⁺_into_these_in_ωB97M-V_eV": 1.95}, {"dissociative ionisation": "e⁻ + IrCl3(NH2) → IrCl2(NH2) + Cl⁺ + 2 e⁻", "eV": {"ωB97M-V": 15.32, "PBE0-D3(BJ)": 15.43, "r²SCAN-D4": 15.75, "B2GP-PLYP-D3(BJ)": 15.04, "CCSD(T)": 15.22}, "agreement": "They agree on its sign, and span 0.71 eV (5% of ωB97M-V's).", "of_which_eV": {"zero-point": -0.05, "spin–orbit": 0.12}, "dissociation_energy_of_IrCl3(NH2)⁺_into_these_in_ωB97M-V_eV": 6.27}, {"dissociative attachment": "e⁻ + IrCl3(NH2) → IrCl2(NH2)⁻ + Cl", "eV": {"ωB97M-V": -0.15, "PBE0-D3(BJ)": 0.2, "r²SCAN-D4": 0.54, "B2GP-PLYP-D3(BJ)": -0.07, "CCSD(T)": -0.02}, "agreement": "They disagree on its sign, and span 0.69 eV (460% of ωB97M-V's).", "of_which_eV": {"zero-point": -0.09, "spin–orbit": 0.04}, "dissociation_energy_of_IrCl3(NH2)⁻_into_these_in_ωB97M-V_eV": 3.82}, {"dissociative attachment": "e⁻ + IrCl3(NH2) → IrCl2(NH2) + Cl⁻", "eV": {"ωB97M-V": -1.25, "PBE0-D3(BJ)": -1.06, "r²SCAN-D4": -0.85, "B2GP-PLYP-D3(BJ)": -1.35, "CCSD(T)": -1.2}, "agreement": "They agree on its sign, and span 0.50 eV (40% of ωB97M-V's).", "of_which_eV": {"zero-point": -0.05, "spin–orbit": 0.14}, "dissociation_energy_of_IrCl3(NH2)⁻_into_these_in_ωB97M-V_eV": 2.72}, {"ion pair": "e⁻ + IrCl3(NH2) → IrCl2(NH2)⁺ + Cl⁻ + e⁻", "eV": {"ωB97M-V": 7.42, "PBE0-D3(BJ)": 7.41, "r²SCAN-D4": 7.39, "B2GP-PLYP-D3(BJ)": 7.21, "CCSD(T)": 7.42}, "agreement": "They agree on its sign, and span 0.21 eV (3% of ωB97M-V's).", "of_which_eV": {"zero-point": -0.04, "spin–orbit": 0.1}}]}, {"parts": [{"species": "IrCl3", "name": "iridium trichloride", "spins": {"IrCl3": "triplet", "IrCl3⁺": "doublet", "IrCl3⁻": "doublet"}, "in_ωB97M-V_eV": {"adiabatic ionisation energy": 9.59, "adiabatic electron affinity": 3.55}}, {"species": "NH2", "name": "amino radical", "spins": {"NH2": "doublet", "NH2⁺": "triplet", "NH2⁻": "singlet"}, "in_ωB97M-V_eV": {"adiabatic ionisation energy": 11.11, "adiabatic electron affinity": 0.67}}], "thresholds": [{"bond dissociation energy at 0 K": "IrCl3(NH2) → IrCl3 + NH2", "eV": {"ωB97M-V": 2.53, "PBE0-D3(BJ)": 2.59, "r²SCAN-D4": 2.68, "B2GP-PLYP-D3(BJ)": 2.52, "CCSD(T)": 2.65}, "agreement": "They agree on its sign, and span 0.16 eV (6% of ωB97M-V's).", "of_which_eV": {"zero-point": -0.23, "spin–orbit": -0.04}}, {"dissociative ionisation": "e⁻ + IrCl3(NH2) → IrCl3⁺ + NH2 + 2 e⁻", "eV": {"ωB97M-V": 12.12, "PBE0-D3(BJ)": 11.97, "r²SCAN-D4": 11.87, "B2GP-PLYP-D3(BJ)": 11.78, "CCSD(T)": 12.08}, "agreement": "They agree on its sign, and span 0.34 eV (3% of ωB97M-V's).", "of_which_eV": {"zero-point": -0.22, "spin–orbit": -0.07}, "dissociation_energy_of_IrCl3(NH2)⁺_into_these_in_ωB97M-V_eV": 3.06}, {"dissociative ionisation": "e⁻ + IrCl3(NH2) → IrCl3 + NH2⁺ + 2 e⁻", "eV": {"ωB97M-V": 13.64, "PBE0-D3(BJ)": 13.69, "r²SCAN-D4": 13.76, "B2GP-PLYP-D3(BJ)": 13.6, "CCSD(T)": 13.78}, "agreement": "They agree on its sign, and span 0.18 eV (1% of ωB97M-V's).", "of_which_eV": {"zero-point": -0.29, "spin–orbit": -0.04}, "dissociation_energy_of_IrCl3(NH2)⁺_into_these_in_ωB97M-V_eV": 4.58}, {"dissociative attachment": "e⁻ + IrCl3(NH2) → IrCl3⁻ + NH2", "eV": {"ωB97M-V": -1.02, "PBE0-D3(BJ)": -0.68, "r²SCAN-D4": -0.43, "B2GP-PLYP-D3(BJ)": -0.84, "CCSD(T)": -0.8}, "agreement": "They agree on its sign, and span 0.59 eV (58% of ωB97M-V's).", "of_which_eV": {"zero-point": -0.24, "spin–orbit": -0.08}, "dissociation_energy_of_IrCl3(NH2)⁻_into_these_in_ωB97M-V_eV": 2.94}, {"dissociative attachment": "e⁻ + IrCl3(NH2) → IrCl3 + NH2⁻", "eV": {"ωB97M-V": 1.86, "PBE0-D3(BJ)": 2.05, "r²SCAN-D4": 2.14, "B2GP-PLYP-D3(BJ)": 1.88, "CCSD(T)": 1.93}, "agreement": "They agree on its sign, and span 0.28 eV (15% of ωB97M-V's).", "of_which_eV": {"zero-point": -0.24, "spin–orbit": -0.04}, "dissociation_energy_of_IrCl3(NH2)⁻_into_these_in_ωB97M-V_eV": 5.83}, {"ion pair": "e⁻ + IrCl3(NH2) → IrCl3⁻ + NH2⁺ + e⁻", "eV": {"ωB97M-V": 10.09, "PBE0-D3(BJ)": 10.41, "r²SCAN-D4": 10.66, "B2GP-PLYP-D3(BJ)": 10.24, "CCSD(T)": 10.32}, "agreement": "They agree on its sign, and span 0.57 eV (6% of ωB97M-V's).", "of_which_eV": {"zero-point": -0.3, "spin–orbit": -0.08}}]}], "notes": ["In ωB97M-V the lowest dissociative ionisation here is e⁻ + IrCl3(NH2) → IrCl2(NH2)⁺ + Cl + 2 e⁻, at 11.01 eV. It's the lowest in the other methods too.", "In ωB97M-V the lowest dissociative attachment here is e⁻ + IrCl3(NH2) → IrCl2(NH2) + Cl⁻, at -1.25 eV. It's the lowest in the other methods too."]}, "structures": [{"species": "IrCl3(NH2)", "spin": "doublet", "⟨S²⟩_in_ωB97M-V": 0.77, "spins_relaxed": ["doublet", "quartet", "sextet"], "electronic_energies_of_other_low_spins_over_this_one_eV": {"quartet": {"ωB97M-V": 0.18, "PBE0-D3(BJ)": 0.09, "r²SCAN-D4": 0.03, "B2GP-PLYP-D3(BJ)": 0.08}}, "starts_relaxed": {"by the learned potential": 58, "by DFT": 15}, "in_ωB97X-D3(BJ)": {"parts": [{"part": "Ir", "count": 1, "Hirshfeld_charge_e": 0.36, "Hirshfeld_spin": 0.69}, {"part": "Cl", "count": 2, "distances_Å": {"Ir–Cl": 2.25}, "Hirshfeld_charge_e": -0.18, "Hirshfeld_spin": 0.16}, {"part": "Cl", "count": 1, "distances_Å": {"Ir–Cl": 2.205}, "Hirshfeld_charge_e": -0.12, "Hirshfeld_spin": 0.07}, {"part": "NH2", "count": 1, "distances_Å": {"Ir–N": 1.834}, "Hirshfeld_charge_e": 0.12, "Hirshfeld_spin": -0.07}], "angles_degrees": {"Cl–Ir–Cl": [95, 161], "Cl–Ir–N": [90, 143]}, "zero_point_energy_eV": 0.849, "harmonic_wavenumbers_cm⁻¹": "73 129 135 150 174 380 389 416 607 750 860 921 1578 3503 3622", "atoms_Å": "Ir 0.000 0.000 0.000; Cl -0.718 -1.998 -0.744; Cl 0.778 2.112 0.015; Cl -1.786 0.425 1.222; N 1.714 -0.646 0.097; H 2.455 -0.068 0.481; H 1.879 -1.644 0.187"}}, {"species": "IrCl3(NH2)⁺", "spin": "singlet", "spins_relaxed": ["singlet", "triplet", "quintet"], "starts_relaxed": {"by the learned potential": 52, "by DFT": 17}, "in_ωB97X-D3(BJ)": {"parts": [{"part": "Ir", "count": 1, "Hirshfeld_charge_e": 0.56}, {"part": "Cl", "count": 2, "distances_Å": {"Ir–Cl": 2.154}, "Hirshfeld_charge_e": 0.07}, {"part": "Cl", "count": 1, "distances_Å": {"Ir–Cl": 2.212}, "Hirshfeld_charge_e": 0.02}, {"part": "NH2", "count": 1, "distances_Å": {"Ir–N": 1.798}, "Hirshfeld_charge_e": 0.27}], "angles_degrees": {"Cl–Ir–Cl": [97, 123], "Cl–Ir–N": [91, 117]}, "zero_point_energy_eV": 0.855, "harmonic_wavenumbers_cm⁻¹": "100 115 130 174 212 434 459 471 591 669 862 929 1578 3463 3596", "atoms_Å": "Ir 0.000 0.000 0.000; Cl -0.752 -0.739 -1.878; Cl 0.536 2.024 -0.712; Cl -1.271 0.634 1.620; N 1.719 -0.353 0.392; H 2.439 0.346 0.224; H 2.021 -1.242 0.787"}}, {"species": "IrCl3(NH2)⁻", "spin": "triplet", "⟨S²⟩_in_ωB97M-V": 2.01, "spins_relaxed": ["singlet", "triplet", "quintet"], "electronic_energies_of_other_low_spins_over_this_one_eV": {"singlet": {"ωB97M-V": 0.07, "PBE0-D3(BJ)": 0.12, "r²SCAN-D4": 0.17, "B2GP-PLYP-D3(BJ)": -0.02}}, "starts_relaxed": {"by the learned potential": 52, "by DFT": 17}, "in_ωB97X-D3(BJ)": {"parts": [{"part": "Ir", "count": 1, "Hirshfeld_charge_e": 0.16, "Hirshfeld_spin": 1.43}, {"part": "Cl", "count": 2, "distances_Å": {"Ir–Cl": 2.287}, "Hirshfeld_charge_e": -0.32, "Hirshfeld_spin": 0.1}, {"part": "Cl", "count": 1, "distances_Å": {"Ir–Cl": 2.335}, "Hirshfeld_charge_e": -0.4, "Hirshfeld_spin": 0.07}, {"part": "NH2", "count": 1, "distances_Å": {"Ir–N": 1.906}, "Hirshfeld_charge_e": -0.13, "Hirshfeld_spin": 0.31}], "angles_degrees": {"Cl–Ir–Cl": [92, 177], "Cl–Ir–N": [88, 180]}, "zero_point_energy_eV": 0.808, "harmonic_wavenumbers_cm⁻¹": "61 123 152 166 262 329 347 349 381 487 708 860 1557 3561 3683", "atoms_Å": "Ir 0.000 0.000 0.000; Cl -1.020 -1.991 -0.474; Cl 1.136 1.932 0.455; Cl -2.057 1.064 0.300; N 1.679 -0.871 -0.237; H 1.753 -1.850 -0.471; H 2.560 -0.390 -0.129"}}], "notes_on_the_results": {"doubts": ["In the reference determinant of B2GP-PLYP-D3(BJ), IrCl3(NH2) is a mixture of spins (⟨S²⟩ is 1.12, against 0.75 for a pure doublet), which makes B2GP-PLYP-D3(BJ) less sure.", "The methods disagree on the spin of IrCl3(NH2)⁻: the singlet is lower in B2GP-PLYP-D3(BJ), by up to 0.02 eV. The relaxed IrCl3(NH2)⁻ is taken as the triplet in every method.", "The quartet of IrCl3⁺ lies too close to its doublet to be sure of its spin.", "The quartet of IrCl3⁻ lies too close to its doublet to be sure of its spin.", "In the reference determinant of CCSD(T), IrCl3(NH2)⁺ at the neutral's structure is a mixture of spins (⟨S²⟩ is 2.46, against 2.00 for a pure triplet), which makes CCSD(T) and B2GP-PLYP-D3(BJ) less sure."]}, "run_times": ["search over shapes, conformers and spins, with the learned potential OrbMol-v2 (7 atoms): 36 s on 4 vCPUs (Intel Xeon).", "ωB97X-D3(BJ) relaxations of a neutral species, with its vibrations, and its single points in four functionals and with spin–orbit coupling, and its ions at that structure, its Hartree–Fock orbitals and its dipole in small fields, in PySCF (7 atoms): 1,755 s on 8 vCPUs (AMD EPYC).", "CCSD(T) in a quadruple-zeta basis, in PySCF, 18 runs (4 to 7 atoms): 168 to 5,389 s each on 16 vCPUs (AMD EPYC, Intel Xeon).", "search over the ions' shapes, conformers and spins, with the learned potential OrbMol-v2, 4 runs (3 to 7 atoms): 16 to 65 s each on 4 vCPUs (AMD EPYC).", "ωB97X-D3(BJ) relaxations of a cation, with its vibrations, and its single points in four functionals and with spin–orbit coupling, in PySCF (7 atoms): 1,465 s on 8 vCPUs (AMD EPYC).", "ωB97X-D3(BJ) relaxations of an anion, with its vibrations, and its single points in four functionals and with spin–orbit coupling, in PySCF (7 atoms): 1,653 s on 8 vCPUs (AMD EPYC).", "ωB97X-D3(BJ) relaxations of a neutral species, with its vibrations, and its single points in four functionals and with spin–orbit coupling, and its ions at that structure, its Hartree–Fock orbitals and its dipole in small fields, in PySCF, 4 runs (1 to 6 atoms): 20 to 1,928 s each on 4 vCPUs (AMD EPYC).", "ωB97X-D3(BJ) relaxations of a cation, with its vibrations, and its single points in four functionals and with spin–orbit coupling, in PySCF, 4 runs (1 to 6 atoms): 14 to 1,647 s each on 4 vCPUs (AMD EPYC, Intel Xeon).", "ωB97X-D3(BJ) relaxations of an anion, with its vibrations, and its single points in four functionals and with spin–orbit coupling, in PySCF, 4 runs (1 to 6 atoms): 13 to 1,913 s each on 4 vCPUs (AMD EPYC).", "CCSD(T) in a quadruple-zeta basis, in PySCF, 6 runs (1 to 3 atoms): 6 to 10 s each on 4 vCPUs (AMD EPYC)."]}